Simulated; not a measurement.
{"formula": "Co2As2O7", "space_group": "Cm", "property": "Bader charges", "method": {"name": "r²SCAN+U (U = 2.3 eV on Co), with Bader's analysis of the density", "program": "our DFT code", "known_error": "In our tests on over 100 crystals, our DFT code's and VASP's mean charges of an element differed by 0.01 e in the median, and by about 0.3 e at most, in perchlorates, where our DFT code's match a calculation with all the electrons."}, "notes": ["Sites are numbered by element in the order of the structure's list, and are given only where an element's atoms differ by 0.05 e or more.", "A Bader charge is not an oxidation state: in a salt it's usually smaller, and in an alloy it also counts how the atoms share the space.", "Our own script averages the atoms' charges, and gives any maximum of the density on a bond between two like atoms of a non-metal or metalloid to those atoms.", "The remaining notes are on the crystal's structure and ground state.", "In our tests on oxides, the gap in r²SCAN with a U missed measured ones by 0.5 eV on average, and was about as often too wide as too narrow.", "r²SCAN+U can choose the wrong magnetic order, or give one to a crystal that really has none."], "caution": "The crystal's structure or ground state is in some doubt; see the notes after the results.", "values": {"mean_charges_e": {"Co": 1.48, "As": 2.88, "O": -1.25}, "charges_of_unlike_sites_e": {"O1": -1.25, "O2": -1.29, "O3": -1.25, "O4": -1.24, "O5": -1.23}, "mean_basin_volumes_Å3": {"Co": 10.0, "As": 7.2, "O": 13.7}}, "structure": {"cell": {"a": 6.539, "b": 8.54, "c": 4.79, "beta": 102.24}, "sites": [["Co", "4b", 0, 0.1922, 0], ["As", "2a", 0.252, 0, 0.6052], ["As", "2a", 0.7212, 0, 0.4146], ["O", "2a", 0.1162, 0, 0.2645], ["O", "2a", 0.5135, 0, 0.5775], ["O", "2a", 0.9117, 0, 0.715], ["O", "4b", 0.2248, 0.3377, 0.2201], ["O", "4b", 0.2534, 0.168, 0.7908]], "relaxed_in": "r²SCAN+U (U = 2.3 eV on Co)", "starting_structure": "a calculated one from the Materials Project"}, "ground_state": {"method": "r²SCAN+U", "program": "our DFT code", "energy_above_hull_meV_per_atom": 19, "magnetic_order": "antiferromagnetic"}, "notes_on_the_results": {"notes": ["The remaining notes are on the crystal's structure and ground state.", "The crystal's relaxation began in space group P1 with 11 atoms in the primitive cell, and ended within 0.03 Å of the higher symmetry of space group Cm.", "Another structure of this formula, a measured one (COD 2104872) in space group P-1, lies 6 meV per atom below the crystal."]}, "run_times": {"this_property": ["Our DFT code, r²SCAN+U single point with Bader charges (22 atoms, 168 k-points, spin-polarised): 75 s on 16 vCPUs (AMD EPYC)."]}}